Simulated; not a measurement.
{"fragment": "cyclo[C(CH2CH3)CH2CH2CH2CH]", "formula": "C7H12", "face": "NiAl(100)", "about": "Part of a network of reactions for the thermal atomic layer deposition of NiAl on itself. The slab was cut from the crystal at rev-vdW-DF2's lattice (a = 2.881 Å), and is 8.6 Å thick, with its lowest 57% of atoms held and Al outermost. In rev-vdW-DF2 its surface energy is 26% above that of the lowest face that was tried, (110), at chemical potentials midway between those of the film's equilibria with its two neighbouring solids. In rev-vdW-DF2's tests of this slab with Cl, CO and an adatom, a finer k-mesh than the energies' moved an energy of adsorption by up to 0.02 eV (1.4%), a wider cell (where the site was the same) by 0.007 eV (0.4%), and more held layers by 0.03 eV (1.9%), where the percentages are of those energies' mean size.", "method": "Plane-wave PAW DFT. rev-vdW-DF2 made the structures and vibrations, from starts that learned potentials proposed, and r²SCAN+rVV10, optB88-vdW and RPBE are single points on those structures. optB88-vdW is close kin to rev-vdW-DF2, so their agreement shows little, and RPBE has no dispersion, so it binds large fragments too weakly. A star marks what is adsorbed. Each fragment is alone in its cell on a clean face, where a film that grows is crowded and rough. Energies are electronic, with no zero-point energy unless they say so. The slab is Al48Ni36, with its lowest 48 atoms held, in a cell of 1.00 nm² by 27.5 Å, with a dipole correction. Its k-mesh is 2×2 shifted for structures and 3×3 shifted for energies, which are extrapolated from a Gaussian smearing of 0.2 eV. Each energy had a search for lower electronic states. rev-vdW-DF2's also tested for a magnet, and the other methods have spin only where it found one. Free molecules and solids were relaxed in rev-vdW-DF2 too, in cells and meshes of their own, and each method has one cutoff for them and the slab. Atoms count as bonded within 1.22 times the sum of their covalent radii plus 0.1 Å, and hollows of different stacking aren't told apart. Wavenumbers are with the slab held still, so by the reduced mass the stretch of a bond to one of its atoms is too low, by up to about half where that atom is much the lighter.", "search": "The learned potential PET-MAD relaxed 112 starts, which were made by docking it at random sites. It then tried 96 changes to the lowest. Another learned potential relaxed 144 more starts. DFT relaxed 3 of the proposed structures.", "known_errors": ["Against 9 binding energies of H, O and small molecules on Ru, Rh and Ir, derived from measurements, the mean absolute error was 0.33 eV (29% of the mean size) in rev-vdW-DF2, 0.49 (43%) in r²SCAN+rVV10, 0.33 (29%) in optB88-vdW and 0.29 (25%) in RPBE. In rev-vdW-DF2, all of them were too strong. RPBE's error is mostly that of NH₃ and two alkanes, which it binds too weakly or not at all. In rev-vdW-DF2, 7 differences between them of over 0.2 eV (0.61 on average) were 25% off, and 100% had the right sign. So rev-vdW-DF2 missed our pass mark (0.2 eV and 25%, with differences under 50% off and 85% right in sign). Trends between faces are barely tested. No measured case had a halogen, a precursor or a large ligand, or was on Mo or a compound.", "A random 75 early fragments were searched again, about three times as hard and from another seed. In rev-vdW-DF2 that found a state over 0.1 eV lower (3% of a mean formation energy) in 6 of them, by at most 0.8 eV. The larger ones among them had had about 50 to 65 starts on PET-MAD, where later ones have 112."], "adsorption_energy_eV": {"reaction": "cyclo[C(CH2CH3)CH2CH2CH2CH](g) → cyclo[C(CH2CH3)CH2CH2CH2CH]*", "rev-vdW-DF2": -1.71, "r²SCAN+rVV10": -1.79, "optB88-vdW": -1.8, "RPBE": -0.42, "range": "1.38 eV, 97% of their mean size (0.09 eV without RPBE)", "signs": "agree"}, "formation_energy_eV": {"reaction": "7 CH4(g) → cyclo[C(CH2CH3)CH2CH2CH2CH]* + 8 H2(g)", "rev-vdW-DF2": 4.17, "r²SCAN+rVV10": 4.87, "optB88-vdW": 4.08, "RPBE": 6.37, "range": "2.29 eV, 47% of their mean size (0.79 eV without RPBE)", "signs": "agree"}, "desorption": {"about": "Whole, by detailed balance with an ideal gas, assuming that every collision sticks with no barrier, on 15 sites a nm². It may react sooner. The adsorbate's atoms vibrate harmonically on a rigid slab, with imaginary modes and those under 50 cm⁻¹ raised to that, which understates the entropy of what is loosely bound.", "°C": [200, 300, 400], "rev-vdW-DF2_zero_point_change_on_adsorbing_eV": -0.06, "free_energy_of_adsorption_at_10_Pa_eV": {"rev-vdW-DF2": [-0.37, -0.08, 0.2], "r²SCAN+rVV10": [-0.45, -0.16, 0.12], "optB88-vdW": [-0.46, -0.17, 0.11]}, "log10_rate_constant_per_s": {"rev-vdW-DF2": [0.0, 3.2, 5.4], "r²SCAN+rVV10": [-0.8, 2.5, 4.8], "optB88-vdW": [-1.0, 2.4, 4.7], "range": [1.0, 0.8, 0.7]}, "unbound_at_this_structure_or_too_weakly_bound_for_a_rate_in": ["RPBE"]}, "in_rev-vdW-DF2": {"bonded": "C to 1 Al (×2)", "bonds_to_the_slab_Å": {"C8–Al(s)": [2.05], "C9–Al(s)": [2.02]}, "own_bonds_Å": {"C1–C5": 1.53, "C5–C8": 1.54, "C8–C9": 1.59, "C9–C11": 1.54, "C11–C14": 1.53, "C8–C17": 1.54, "C14–C17": 1.53}, "bader_charge_e": -1.46, "bader_charges_e": {"C1": 0.01, "C5": 0.04, "C8": -0.57, "C9": -0.63, "C11": 0.03, "C14": 0.04, "C17": 0.03}, "work_function_eV": {"clean": 4.22, "with_it": 3.88}, "largest_move_of_a_slab_atom_Å": 0.21, "wavenumbers_cm-1": "51 67 97 117 140 177 182 239 260 282 355 452 476 572 685 740 789 804 837 884 900 916 953 976 996 1018 1040 1055 1097 1139 1152 1194 1235 1243 1250 1253 1269 1294 1351 1377 1384 1415 1430 1434 1444 2590 2631 2813 2863 2888 2907 2927 2973 2973 2975 2984 3000", "poses_and_their_eV_above_it_on_the_structures_mesh": [["C to 1 Al (×2)", 0.0], ["C to 1 Al (×2)", 0.02], ["C to 1 Al (×2)", 0.1]], "structure_Å": "C1 0.00 0.00 3.38; H2 0.84 -0.18 4.08; H3 -0.68 0.72 3.87; H4 0.42 0.50 2.49; C5 -0.74 -1.29 3.02; H6 -1.68 -1.03 2.49; H7 -1.08 -1.78 3.95; C8 0.03 -2.31 2.16; C9 -0.81 -3.65 2.08; H10 -1.77 -3.50 2.61; C11 0.01 -4.72 2.82; H12 0.64 -5.33 2.11; H13 -0.62 -5.46 3.34; C14 0.97 -3.95 3.73; H15 0.45 -3.61 4.63; H16 1.85 -4.54 4.05; C17 1.34 -2.75 2.85; H18 2.10 -3.11 2.11; H19 1.85 -1.93 3.39; Al(s) 0.31 -1.72 0.21; Al(s) -1.28 -4.10 0.16"}, "run_times": ["a search for a fragment's poses with the learned potential PET-MAD (103 atoms): 641 s on 16 vCPUs (Intel Xeon).", "relaxations with a learned potential, and not DFT (103 atoms): 33 s on one shared H100.", "rev-vdW-DF2 relaxation of a slab, 4 runs (84 to 103 atoms): 53 to 566 s each on 16 vCPUs (AMD EPYC, Intel Xeon).", "rev-vdW-DF2 single point on a slab, with a search for lower electronic states, 3 runs (84 to 103 atoms): 37 to 256 s each on 16 vCPUs (AMD EPYC, Intel Xeon).", "r²SCAN+rVV10 single point on a slab, with a search for lower electronic states, 2 runs (84 to 103 atoms): 130 to 549 s each on 16 vCPUs (AMD EPYC, Intel Xeon).", "optB88-vdW single point on a slab, with a search for lower electronic states, 2 runs (84 to 103 atoms): 72 to 73 s each on 16 vCPUs (Intel Xeon).", "RPBE single point on a slab, with a search for lower electronic states, 2 runs (84 to 103 atoms): 44 to 49 s each on 16 vCPUs (Intel Xeon).", "rev-vdW-DF2 force constants of an adsorbate by finite differences in the DFT code, 4 runs (103 atoms): 583 to 878 s each on 16 vCPUs (AMD EPYC, Intel Xeon)."]}